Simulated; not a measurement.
{"formula": "Ti4Zn3Al", "space_group": "Pmmm", "property": "electric field gradients and quadrupole couplings", "method": {"name": "r²SCAN", "program": "dft", "known_error": "In our tests on 74 crystals, none a known magnet or with a U, 83 quadrupole couplings lay typically 10% from the measured ones, but small ones can be far off, and in four salts with nearly degenerate d orbitals Fe's Mössbauer splittings were mostly 1.6 to 3 times too large."}, "notes": ["The gradients are for atoms at rest. Vzz is the tensor's principal value of largest size. A coupling is the size of eQVzz/h, for the isotope's tabulated quadrupole moment Q (Stone, IAEA, INDC(NDS)-0833, 2021). A site's number counts its element's sites in the structure's order.", "The gradients are those of the magnetic state, whose order, uneven filling of the orbitals or slight distortion can give a site a gradient or an asymmetry that the structure's symmetry forbids. Where it makes a site's atoms differ, the largest is given. An NQR line leaves out the hyperfine field of that order, which would split it.", "The remaining notes are on the crystal's structure and ground state.", "r²SCAN can give a metal moments that are too large, or that the real one lacks, and can choose the wrong order."], "caution": "Some of these results are doubtful; see the notes after them.", "values": {"sites": {"Ti1": {"Vzz_1e21_V_per_m2": 1.75, "asymmetry": 0.19, "isotope": "49Ti", "quadrupole_coupling_size_MHz": 10.5, "highest_NQR_line_MHz": 2.24}, "Ti2": {"Vzz_1e21_V_per_m2": 1.2, "asymmetry": 0.83, "isotope": "49Ti", "quadrupole_coupling_size_MHz": 7.18, "highest_NQR_line_MHz": 1.43}, "Ti3": {"Vzz_1e21_V_per_m2": 1.49, "asymmetry": 0.23, "isotope": "49Ti", "quadrupole_coupling_size_MHz": 8.92, "highest_NQR_line_MHz": 1.9}, "Zn1": {"Vzz_1e21_V_per_m2": -4.68, "asymmetry": 0.04, "isotope": "67Zn", "quadrupole_coupling_size_MHz": 13.8, "highest_NQR_line_MHz": 4.14}, "Zn2": {"Vzz_1e21_V_per_m2": -4.82, "asymmetry": 0.0, "isotope": "67Zn", "quadrupole_coupling_size_MHz": 14.2, "highest_NQR_line_MHz": 4.26}, "Al": {"Vzz_1e21_V_per_m2": -2.28, "asymmetry": 0.03, "Vzz_axis": "along a", "isotope": "27Al", "quadrupole_coupling_size_MHz": 8.1, "highest_NQR_line_MHz": 2.43}}}, "structure": {"cell": {"a": 3.967, "b": 3.959, "c": 7.927}, "sites": [["Ti", "1a", 0, 0, 0], ["Ti", "1c", 0, 0, 0.5], ["Ti", "2r", 0, 0.5, 0.2468], ["Zn", "1f", 0.5, 0.5, 0], ["Zn", "2s", 0.5, 0, 0.2505], ["Al", "1h", 0.5, 0.5, 0.5]], "relaxed_in": "r²SCAN", "starting_structure": "a calculated one from the Alexandria database"}, "ground_state": {"method": "r²SCAN", "program": "dft", "energy_above_hull_meV_per_atom": 0, "magnetic_order": "antiferromagnetic"}, "notes_on_the_results": {"notes": ["By Löwdin's projections, Al's p orbital along the axis of Vzz holds 1.01 electrons, and the two across it 1.00 each on average. These counts move charge from anions to cations, so they compare only between sites with like neighbours, and to about 0.03 electron. In our tests an imbalance of under 0.2 electron followed the gradient poorly.", "At Ti1, Ti2, Ti3, Zn1 and Zn2, a coarser mesh of k-points may change the gradient by up to a quarter, or by 0.04 × 10²¹ V/m² where it is small.", "Where the asymmetry is near 1, Vzz's sign and axis say little."]}, "run_times": {"this_property": ["r²SCAN single point with electric field gradients, 2 runs (16 atoms, spin-polarised): 26 s (350 k-points) and 52 s (784 k-points) on 16 vCPUs (AMD EPYC).", "r²SCAN single point (16 atoms, 480 k-points, spin-polarised): 51 s on 16 vCPUs (AMD EPYC).", "Together these used 34 vCPU-minutes."]}}